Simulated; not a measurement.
{"formula": "Hf2Mn3Ni", "space_group": "R-3m", "property": "optical response and colour of a metal", "method": {"name": "r²SCAN", "program": "dft", "known_error": "In our tests on 21 metals, its reflectance near 633 nm missed the measured one by 4 percentage points in the median, but by 19 to 28 in copper, TiN and AuAl₂, and in an earlier test by 38 in VN."}, "notes": ["The spectrum is that of independent particles, without local fields or spin–orbit coupling. The free electrons' damping isn't calculated, but taken as 0.1 eV. The transitions between bands are smeared by 0.1 eV, and their lifetimes, which would smooth peaks and dips, are left out.", "A reflectance is a flat surface's at normal incidence, and the colour is that of its mirror reflection in daylight. They and ε are means over polarisations. The film is free-standing and has that mean ε, and the sunlight is AM1.5G. The sphere is far smaller than the wavelength, and a value for a range is a mean over photon energy.", "These are the figures of the magnetic order that is given, and can change much with that order. The plasma energy and colour can be far off if the moments are false.", "The lowest plasmon is taken as the first energy at which ε₁ rises through zero with an ε₂ under 2, or under 5 if that zero is sharp. The strongest peak of energy loss can lie far higher. Over 8 eV ε₁ often grazes zero, so the plasmon can be many eV wide, and another zero could have counted. Its energy hasn't been tested against measurement.", "The remaining notes are on the crystal's structure and ground state.", "r²SCAN can give a metal moments that are too large, or that the real one lacks, and can choose the wrong order.", "r²SCAN's large moments on Mn made several metals' volumes over 5% too large in our tests."], "structure": {"cell": {"a": 5.164, "c": 12.052}, "sites": [["Hf", "6c", 0, 0, 0.3746], ["Mn", "9d", 0.5, 0, 0.5], ["Ni", "3a", 0, 0, 0]], "relaxed_in": "r²SCAN", "starting_structure": "a calculated one from the Alexandria database"}, "values": {"unscreened_plasma_energy_of_free_electrons_eV": 3.52, "least_unscreened_plasma_energy_over_polarisations_eV": 3.35, "polarisation_of_plasmon_and_onset": "along c", "lowest_plasmon_eV": 18.44, "interband_onset_eV": null, "reflectance_percent": {"450 nm": 53, "550 nm": 58, "633 nm": 58, "650 nm": 58}, "permittivity_at_633_nm": {"ε1": 0.08, "ε2": 27}, "interband_ε2": {"0.5 eV": 38, "0.75 eV": 53, "1 eV": 36, "1.25 eV": 31, "1.5 eV": 27, "2 eV": 27, "3 eV": 13, "5 eV": 8.2}, "colour_CIELAB": {"L*": 81, "a*": -1, "b*": 5, "C*": 5}, "sunlight_absorbed_by_an_opaque_piece_percent": 42, "daylight_through_a_10_nm_film_percent": 19, "width_of_hyperbolic_range_eV": 0.0, "absorption_of_a_small_sphere_in_water_um2_per_um3": {"400 to 700 nm": 14, "700 to 1350 nm": 4.4}, "mean_interband_ε2_from_800_to_2500_nm": 38}, "ground_state": {"method": "r²SCAN", "program": "dft", "energy_above_hull_meV_per_atom": 13, "magnetic_order": "ferrimagnetic"}, "notes_on_the_results": {"notes": ["The free electrons' plasma energy is 3.52 eV (3.4 across c and 3.8 along c). The plasmon is given for light polarised along c, where the crystal conducts best. That polarisation's ε₁ first rises through zero at 0.52 eV, but with an ε₂ of 62 that is too damped to count as a plasmon. The lowest zero that is sharp, or has little loss, is the plasmon at 18.44 eV.", "Up to 8 eV, the mean ε₂ of the transitions between bands has a local peak of 53 at 0.8 eV. For light polarised along c, the ε₂ of the transitions between bands is already over 1 at 0.3 eV, the lowest energy that is looked at, so no onset is given. A clear window, in which it stays under 1 just above the plasmon, is looked for only where the plasmon lies under 5 eV.", "At 633 nm, by axis, ε is 0.21 + 28i across c and −0.18 + 26i along c.", "The absorption of a small sphere of it in water has no strong, clear peak between 0.5 and 5 eV, but rises to 63 μm² per μm³ by 5 eV. The sphere's plasmon needs ε₁ near −3.5 and a small ε₂.", "From 0.74 eV to 1.33 eV, ε₁ is negative for one polarisation and positive for another, and that is the widest of several such stretches. But to count as hyperbolic it has to be larger in size than ε₂ in both, and no such range is 0.05 eV wide. Within that stretch it comes nearest at 0.82 eV, where ε is 8.0 + 50i across c and −8.2 + 56i along c."]}, "run_times": {"this_property": ["r²SCAN single point with independent-particle optics (6 atoms, 1,024 k-points, 59 empty bands, k·p interpolation between the k-points, spin-polarised): 93 min on 4 vCPUs (AMD EPYC)."]}}